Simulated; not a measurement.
{"formula": "Mn3F8", "space_group": "Cc", "property": "orbital make-up of the electronic states", "method": {"name": "r²SCAN+U+rVV10 (U = 1.7 eV on Mn), with Löwdin's projections of the states", "program": "our DFT code", "known_error": "In our tests on eleven compounds of Cr to Ni, VASP's U, which acts on other orbitals than our DFT code's, gave the d states 1 to 9 points more of the valence edge, in one made the lowest empty state another band's, and moved the d states' centre up by up to 0.4 eV and the anion's p down by up to 0.6 in the five where those were compared, while another choice of orbitals often changes a share by 10 to 60% of itself."}, "notes": ["Our DFT code projects the states on free atoms' orbitals, made orthogonal by Löwdin's method, and our own script averages over energy, so counts and shares are approximate.", "A shell's centre is the mean energy of the middle 80% of its filled states, over all its element's atoms, and its marks are the means around their 10% and 90% points. Its count includes its share of the bonds, so a formally empty shell has one too.", "What a shell has below the lowest energy that is counted, as in the 2s bands of N, O and F, is left out, so its count can be short.", "Energies are from the valence-band top, and states are counted down to −12 eV. A shell may have gaps between its marks, so its centre is a mean and needn't be a level. Weight in a distant band can pull a mark far out, and the centre too.", "The U lowers the filled states of the shell that it acts on and raises the empty ones, so these figures depend on its size.", "The shares of the highest filled and the lowest empty state are means over any states that are degenerate with them. Those within 0.3 eV can differ, since a flatter band nearby can outweigh that state.", "The rest of the states lies in shells that aren't named, such as most elements' outer s, or in no orbital, as between the atoms. Most metals' empty p shells aren't projected on, so their neighbours' counts and shares take in part of that weight.", "The remaining notes are on the crystal's structure and ground state.", "In our tests on five chlorides and bromides, the gap in r²SCAN with a U was up to 1.5 eV too narrow. We have tested no fluoride, whose gap may be several eV too narrow.", "r²SCAN+U+rVV10 can choose the wrong magnetic order, or give one to a crystal that really has none."], "caution": "The crystal's structure or ground state is in some doubt; see the notes after the results.", "values": {"filled_shells": {"Mn 3d": {"electrons_per_atom": 4.9, "centre_eV": -3.38, "lower_mark_eV": -6.3, "upper_mark_eV": -0.9}, "F 2p": {"electrons_per_atom": 5.6, "centre_eV": -4.23, "lower_mark_eV": -6.0, "upper_mark_eV": -2.5}}, "shares_within_0.3_eV_of_the_valence_band_top_percent": {"Mn 3d": 65, "F 2p": 33, "the rest": 2}, "shares_within_0.3_eV_of_the_conduction_band_bottom_percent": {"Mn 3d": 62, "F 2p": 34, "the rest": 4}, "shares_of_the_highest_filled_state_percent": {"Mn 3d": 63, "F 2p": 35, "the rest": 2}, "shares_of_the_lowest_empty_state_percent": {"Mn 3d": 63, "F 2p": 32, "the rest": 5}, "other_spins_edge_below_the_valence_band_top_eV": 2.5, "other_spins_edge_above_the_conduction_band_bottom_eV": 1.88, "top_and_bottom_have_opposite_spins": false}, "structure": {"cell": {"a": 6.592, "b": 10.834, "c": 8.061, "beta": 91.15}, "sites": [["Mn", "4a", -0.0022, 0.0845, -0.0075], ["Mn", "4a", 0, 0.4172, 0.5], ["Mn", "4a", 0.2506, 0.1679, 0.5139], ["F", "4a", 0.0275, 0.0547, 0.6244], ["F", "4a", 0.0441, 0.2405, 0.3965], ["F", "4a", 0.229, 0.1535, 0.0864], ["F", "4a", 0.2593, -0.0247, 0.8769], ["F", "4a", 0.2551, 0.318, 0.6377], ["F", "4a", 0.2643, 0.4836, 0.3987], ["F", "4a", 0.4611, 0.2711, 0.374], ["F", "4a", 0.4563, 0.09, 0.6315]], "relaxed_in": "r²SCAN+U+rVV10 (U = 1.7 eV on Mn)", "starting_structure": "a calculated one from the Materials Project"}, "ground_state": {"method": "r²SCAN+U+rVV10", "program": "our DFT code", "energy_above_hull_meV_per_atom": 99, "magnetic_order": "ferromagnetic", "kind_of_order_is_decided_in_this_method": false}, "notes_on_the_results": {"notes": ["The remaining notes are on the crystal's structure and ground state.", "The magnetic order is undecided, since the lowest states are too close to rank with confidence.", "The electrons with a U may settle in several states, and this is the lowest that a search found in this cell."]}, "run_times": {"this_property": ["Our DFT code, r²SCAN+U+rVV10 single point with density of states (22 atoms, 75 k-points, 700-point k-mesh for the density of states, spin-polarised): 3.4 min on 16 vCPUs (AMD EPYC)."]}}